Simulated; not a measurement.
{"formula": "Ga3ZrCl7", "space_group": "Cm", "property": "refractive index and optical absorption", "method": {"name": "r²SCAN+rVV10 by independent particles, moved to HSE06's gap, without excitons, local fields, phonons or spin–orbit coupling", "program": "dft", "known_error": "In our tests on 54 crystals with direct gaps over 1.2 eV, it missed the refractive index measured below the gap by 3% on average, while Abbe numbers were about a quarter too high, and absorption near the edge was often only half the measured."}, "notes": ["The onsets share the error of HSE06's gap. In our tests on 31 oxides and halides of Zn, Cd, Ga, In, Ge, Sn or Sb, HSE06's gap was nearly always narrower than the measured one, by 0.55 eV on average.", "Coordinates of k are in the reciprocal axes of the conventional cell.", "The remaining notes are on the crystal's structure and ground state.", "The gap of a halide in r²SCAN+rVV10 is typically 25 to 35% too narrow, by our tests."], "caution": "The crystal's structure or ground state is in some doubt; see the notes after the results.", "values": {"refractive_index_at_long_wavelengths": 2.1, "electronic_permittivity": 4.41, "refractive_index_at_589_nm": 2.22, "refractive_index_at_589_nm_by_polarisation": {"nearly perpendicular to the bc plane": 2.15, "along b": 2.21, "at 3° from c": 2.28}, "birefringence_at_long_wavelengths": 0.089, "birefringence_at_589_nm": 0.129, "abbe_number": 11, "onset_of_direct_absorption_at_1_per_μm_eV": 3.17, "onset_above_band_gap_eV": 0.06, "onset_of_direct_absorption_at_10_per_μm_eV": 3.4, "direct_absorption_at_589_nm_per_μm": 0, "efficiency_of_an_ideal_solar_cell_0.5_μm_thick_by_direct_absorption_percent": 2.9}, "structure": {"cell": {"a": 9.744, "b": 9.771, "c": 6.755, "beta": 113.14}, "sites": [["Ga", "2a", 0, 0, 0], ["Ga", "4b", 0.0464, 0.2392, 0.4584], ["Zr", "2a", 0.5544, 0, 0.953], ["Cl", "2a", 0.0563, 0, 0.6829], ["Cl", "2a", 0.4114, 0, 0.1775], ["Cl", "2a", 0.6989, 0, 0.7112], ["Cl", "4b", 0.2232, 0.3189, 0.1636], ["Cl", "4b", 0.3929, 0.1806, 0.7147]], "relaxed_in": "r²SCAN+rVV10", "starting_structure": "a calculated one from the Alexandria database"}, "ground_state": {"method": "r²SCAN+rVV10", "program": "dft", "energy_above_hull_meV_per_atom": 86, "magnetic_order": "none"}, "notes_on_the_results": {"notes": ["Every transition is moved up by 0.59 eV, which makes the least direct gap 3.14 eV, as in HSE06. The band gap in HSE06 is 3.11 eV, and without phonons nothing is absorbed between the two.", "The transition across r²SCAN+rVV10's least direct gap, at the zone-boundary point k = (0.5, 0.5, 0), is weak: its Kane energy 2|p|²/m is 0.25 eV, as a mean over polarisations. The first transition at that point whose mean Kane energy is 1 eV or more lies 2.16 eV higher.", "The polarisations' onsets lie close together: their spread, from where one reaches 1 per μm to where all do, is 0.06 eV.", "Up to 10 eV, the mean ε₂, smoothed by 0.1 eV, has peaks of 3.8 at 3.7 eV and 6.1 at 5.3 eV.", "Sunlight (AM1.5G) offers 1.3 mA/cm² above the band gap of 3.11 eV, of which a film 500 nm thick on a mirror, with no reflection at its front, absorbs 1.1. With only the radiative loss of a perfect absorber with that gap, a film's efficiency would be 2.9%.", "The remaining notes are on the crystal's structure and ground state.", "The crystal's relaxation moved far from the starting structure.", "The crystal's strongest bonds, judged by their lengths, formed chains before its relaxation, and now form a three-dimensional network."]}, "run_times": {"this_property": ["HSE06 single point with band energies (11 atoms, 36 k-points, bands at 8 k-points): 41 s on 16 vCPUs (Intel Xeon).", "r²SCAN+rVV10 single point with independent-particle optics (11 atoms, 60 k-points, 109 bands, k·p interpolation between the k-points): 70 s on 4 vCPUs (Intel Xeon).", "r²SCAN+rVV10 single point with independent-particle optics (11 atoms, 60 k-points, 1 k-point for the optics, 29 empty bands): 60 s on 4 vCPUs (Intel Xeon).", "Together these used 20 vCPU-minutes."]}}